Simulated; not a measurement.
{"formula": "Zr6MnSi2", "space_group": "P-62m", "property": "optical response and colour of a metal", "method": {"name": "r²SCAN", "program": "dft", "known_error": "In our tests on 21 metals, its reflectance near 633 nm missed the measured one by 4 percentage points in the median, but by 19 to 28 in copper, TiN and AuAl₂, and in an earlier test by 38 in VN."}, "notes": ["The spectrum is that of independent particles, without local fields or spin–orbit coupling. The free electrons' damping isn't calculated, but taken as 0.1 eV. The transitions between bands are smeared by 0.1 eV, and their lifetimes, which would smooth peaks and dips, are left out.", "A reflectance is a flat surface's at normal incidence, and the colour is that of its mirror reflection in daylight. They and ε are means over polarisations. The film is free-standing and has that mean ε, and the sunlight is AM1.5G. The sphere is far smaller than the wavelength, and a value for a range is a mean over photon energy.", "These are the figures of the magnetic order that is given, and can change much with that order. The plasma energy and colour can be far off if the moments are false.", "The lowest plasmon is taken as the first energy at which ε₁ rises through zero with an ε₂ under 2, or under 5 if that zero is sharp. The strongest peak of energy loss can lie far higher. Over 8 eV ε₁ often grazes zero, so the plasmon can be many eV wide, and another zero could have counted. Its energy hasn't been tested against measurement.", "The remaining notes are on the crystal's structure and ground state.", "r²SCAN can give a metal moments that are too large, or that the real one lacks, and can choose the wrong order."], "values": {"unscreened_plasma_energy_of_free_electrons_eV": 2.54, "least_unscreened_plasma_energy_over_polarisations_eV": 2.02, "polarisation_of_plasmon_and_onset": "along c", "lowest_plasmon_eV": 16.88, "interband_onset_eV": null, "reflectance_percent": {"450 nm": 49, "550 nm": 52, "633 nm": 55, "650 nm": 56}, "permittivity_at_633_nm": {"ε1": -0.87, "ε2": 20}, "interband_ε2": {"0.5 eV": 85, "0.75 eV": 56, "1 eV": 42, "1.25 eV": 35, "1.5 eV": 27, "2 eV": 20, "3 eV": 14, "5 eV": 9.6}, "plasmonic_quality_−ε1/ε2_at_633_nm": 0.04, "colour_CIELAB": {"L*": 78, "a*": 1, "b*": 3, "C*": 3}, "sunlight_absorbed_by_an_opaque_piece_percent": 42, "daylight_through_a_10_nm_film_percent": 24, "width_of_hyperbolic_range_eV": 0.0, "absorption_of_a_small_sphere_in_water_um2_per_um3": {"400 to 700 nm": 15, "700 to 1350 nm": 4.8}, "mean_interband_ε2_from_800_to_2500_nm": 47}, "structure": {"cell": {"a": 7.435, "c": 3.718}, "sites": [["Zr", "3f", 0.4123, 0, 0], ["Zr", "3g", 0.7475, 0, 0.5], ["Mn", "1a", 0, 0, 0], ["Si", "2d", "1/3", "2/3", 0.5]], "relaxed_in": "r²SCAN", "starting_structure": "a guess, made by putting other elements into a known structure and scaling its cell"}, "ground_state": {"method": "r²SCAN", "program": "dft", "energy_above_hull_meV_per_atom": 102, "magnetic_order": "ferromagnetic"}, "notes_on_the_results": {"notes": ["The free electrons' plasma energy is 2.54 eV (2.0 across c and 3.3 along c). The plasmon is given for light polarised along c, where the crystal conducts best. That polarisation's ε₁ first rises through zero at 2.35 eV, but with an ε₂ of 16 that is too damped to count as a plasmon. The lowest zero that is sharp, or has little loss, is the plasmon at 16.88 eV.", "For light polarised along c, the ε₂ of the transitions between bands is already over 1 at 0.3 eV, the lowest energy that is looked at, so no onset is given. A clear window, in which it stays under 1 just above the plasmon, is looked for only where the plasmon lies under 5 eV.", "The absorption of a small sphere of it in water has no strong, clear peak between 0.5 and 5 eV, but rises to 53 μm² per μm³ by 5 eV. The sphere's plasmon needs ε₁ near −3.5 and a small ε₂.", "From 0.3 eV, the lowest energy that is looked at, to 1.10 eV, ε₁ is negative for one polarisation and positive for another, and that is the widest of several such stretches. But to count as hyperbolic it has to be larger in size than ε₂ in both, and no such range is 0.05 eV wide. Within that stretch it comes nearest at 0.43 eV, where ε is 27 + 95i across c and −31 + 109i along c."]}, "run_times": {"this_property": ["r²SCAN single point with independent-particle optics (9 atoms, 624 k-points, 138 bands, k·p interpolation between the k-points, spin-polarised): 3.0 min on 4 vCPUs (AMD EPYC)."]}}